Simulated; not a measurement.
{"formula": "BaAgIn5", "space_group": "P4/mmm", "property": "electric field gradients and quadrupole couplings", "method": {"name": "r²SCAN", "program": "dft", "known_error": "In our tests on 74 crystals, 83 quadrupole couplings of various elements lay typically 10% from the measured ones, and within 25% four times in five, though small ones can be far off."}, "notes": ["The gradients are for atoms at rest. Vzz is the tensor's principal value of largest size. A coupling is the size of eQVzz/h, for the isotope's tabulated quadrupole moment Q (Stone, IAEA, INDC(NDS)-0833, 2021). A site's number counts its element's sites in the structure's order.", "Spin–orbit coupling is left out, which can move the gradients at and beside In. In our tests it moved some heavy elements' by next to nothing, and Bi's in Bi₂Se₃ by over half."], "caution": "Some of these results are doubtful; see the notes after them.", "structure": {"cell": {"a": 4.977, "c": 7.863}, "sites": [["Ba", "1a", 0, 0, 0], ["Ag", "1b", 0, 0, 0.5], ["In", "1c", 0.5, 0.5, 0], ["In", "4i", 0, 0.5, 0.3052]], "relaxed_in": "r²SCAN", "starting_structure": "a guess, made by putting other elements into a known structure and scaling its cell"}, "values": {"sites": {"Ba": {"Vzz_1e21_V_per_m2": 2.02, "asymmetry": 0.0, "isotope": "137Ba", "quadrupole_coupling_size_MHz": 11.5, "highest_NQR_line_MHz": 5.76}, "Ag": {"Vzz_1e21_V_per_m2": null}, "In1": {"Vzz_1e21_V_per_m2": 5.11, "asymmetry": 0.0, "Vzz_axis": "along c", "isotope": "115In", "quadrupole_coupling_size_MHz": 95.3, "highest_NQR_line_MHz": 15.9}, "In2": {"Vzz_1e21_V_per_m2": 12.8, "asymmetry": 0.09, "Vzz_axis": "at right angles to c", "isotope": "115In", "quadrupole_coupling_size_MHz": 240, "highest_NQR_line_MHz": 39.9}}}, "ground_state": {"method": "r²SCAN", "program": "dft", "energy_above_hull_meV_per_atom": 142, "magnetic_order": "none"}, "notes_on_the_results": {"notes": ["In 10²¹ V/m², Vzz comes out as −0.22 (asymmetry 0.00) at Ag. That isn't given as a value, since it changes much with the k-points.", "By Löwdin's projections, In1's p orbital along the axis of Vzz holds 0.57 electrons, and the two across it 0.62 each on average; In2's p orbital along the axis of Vzz holds 0.49 electrons, and the two across it 0.69 each on average. These counts move charge from anions to cations, so they compare only between sites with like neighbours, and to about 0.03 electron. In our tests such counts followed large changes of a gradient, but not always those of about 10%.", "At Ba, a coarser mesh of k-points may change the gradient by up to a quarter, or by 0.04 × 10²¹ V/m² where it is small."]}, "run_times": {"this_property": ["r²SCAN single point with electric field gradients (7 atoms, 2,016 k-points): 15 s on 16 vCPUs (AMD EPYC).", "r²SCAN single point with electric field gradients (7 atoms, 968 k-points): 23 s on 4 vCPUs (AMD EPYC).", "r²SCAN single point (7 atoms, 490 k-points): 21 s on 4 vCPUs (AMD EPYC).", "Together these used 6.9 vCPU-minutes."]}}